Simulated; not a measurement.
{"formula": "PrP3O9·3H2O", "space_group": "P-6", "property": "second-order optical susceptibility", "method": {"name": "r²SCAN perturbation theory to third order, for the electrons at low frequency with the ions held", "program": "Our DFT code, with our own scripts for the figures over directions", "known_error": "In our tests on 17 crystals with gaps over 1.5 eV in r²SCAN, a main entry was typically 15% from the one measured with infrared light and at worst 3 times it, in NaNO₂, and small entries were far rougher."}, "notes": ["The response has local fields but no excitons, and keeps r²SCAN's own gap, which is about 6.2 eV on its k-mesh, though a mesh can miss the band edges.", "d is half of χ⁽²⁾, in Voigt's notation with x along a and z along c. Symmetry, and Kleinman's at low frequency, gives the entries that aren't listed, and all change sign in the inverted crystal.", "A powder's d is Kurtz and Perry's root mean square over orientations, which ignores phase matching. The largest d is a size, without its sign.", "Miller's ratio is the powder's d over the cube of the mean linear susceptibility.", "The groups that contain hydrogen are held in one orientation here. In a real crystal such groups often turn or are disordered, which can average their share of the effect away.", "The tests that give the known error had no compound of Pr.", "The remaining notes are on the crystal's structure and ground state.", "Pr is calculated as trivalent, with its 4f electrons held in the core, so their moment and levels are left out. Its PAW file is pslibrary's, regenerated with an added f projector that was set by agreement with VASP.", "Pr's filled 4f level can really lie above the anions' bands, and narrow the gap greatly.", "The gap in r²SCAN is usually too narrow, unless a real 4f level lies inside it."], "structure": {"cell": {"a": 6.672, "c": 6.137}, "sites": [["Pr", "1a", 0, 0, 0], ["H", "6l", 0.0402, 0.4929, 0.1242], ["P", "3k", 0.386, 0.279, 0.5], ["O", "3j", 0.0325, 0.3999, 0], ["O", "3k", 0.476, 0.0974, 0.5], ["O", "6l", 0.2668, 0.2617, 0.2905]], "relaxed_in": "r²SCAN", "starting_structure": "a calculated one from the Materials Project"}, "values": {"powder_d_pm_per_V": 0.17, "largest_d_with_pump_and_harmonic_polarised_alike_pm_per_V": 0.25, "light_polarised_for_that_d": "at θ = 90° from z and φ = −23° from x", "d_pm_per_V": {"d22": -0.24, "d11": -0.09}, "refractive_indices_for_light_polarised": {"across c": 1.57, "along c": 1.62}, "miller_ratio_pm_per_V": 0.05}, "ground_state": {"method": "r²SCAN", "program": "our DFT code", "energy_above_hull_meV_per_atom": 30, "magnetic_order_without_4f_moments": "none"}, "run_times": {"this_property": ["Our DFT code, r²SCAN DFPT Raman tensors and χ⁽²⁾ with their ground state (22 atoms, 3×3×3 k-mesh, 4×4×4 k-mesh for the field's response in a reduced basis): 6.0 min on 16 vCPUs (AMD EPYC)."]}}